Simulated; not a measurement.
{"formula": "Ag2CdSiTe2Se2", "space_group": "C2", "property": "point defect", "of": {"defect": "Si vacancy"}, "method": {"name": "r²SCAN+rVV10 supercell at one k-point, searched from several starting structures in PBEsol, corrected for its size, and set against HSE06's band edges", "program": "VASP 6.6.1, with our DFT code for the band edges and the permittivity, and pydefect 0.10.1 for the correction"}, "notes": ["Charges from +2 to −4 were calculated, in a supercell of 48 atoms whose images lie 11.4 Å apart. There, at one mean-value k-point, away from Γ, VASP relaxed 50 defect structures with PBEsol, and then, with r²SCAN+rVV10, the best at each charge that the defect held. A relaxation stops, often at its first step in the second functional, once it is predicted to gain under 4 meV more in the first or 8 meV in the second, and that gain is counted. One that runs out of steps may have up to 50 meV left. The size correction (after Kumagai and Oba) uses a static permittivity of 10.2 to 11.5 by axis.", "The remaining notes are on the crystal's structure and ground state.", "r²SCAN+rVV10 puts Cu's and Ag's filled d levels too high, so such a compound's gap is typically 0.6 to 1.1 eV too narrow, and can close.", "With spin–orbit coupling a gap in r²SCAN+rVV10 is usually too narrow, so it needn't be nearer the real one than the gap without."], "caution": "Some of these results are doubtful; see the notes after them.", "structure": {"cell": {"a": 13.541, "b": 6.044, "c": 6.004, "beta": 114.75}, "sites": [["Ag", "4c", 0.2487, 0, 0.2842], ["Cd", "2a", 0, 0.533, 0], ["Si", "2b", 0, 0.051, 0.5], ["Te", "4c", 0.1277, 0.8039, 0.8387], ["Se", "4c", 0.1102, 0.253, 0.3738]], "relaxed_in": "r²SCAN+rVV10", "starting_structure": "a calculated one from the Open Quantum Materials Database"}, "values": {"host_band_gap_eV": 1.33, "stable_charges": null, "transition_levels": [{"charges": "+2/0", "above_valence_band_eV": 0.35, "below_conduction_band_eV": 0.98}, {"charges": "0/-1", "above_valence_band_eV": null, "below_conduction_band_eV": null}, {"charges": "-1/-2", "above_valence_band_eV": null, "below_conduction_band_eV": null}], "formation_energy_with_fermi_level_at_valence_band_top_eV": {"+2": 1.37, "0": 2.07, "-1": null, "-2": null, "-3": null, "-4": null}, "formation_energy_with_fermi_level_in_mid_gap_eV": 2.07, "growth_for_these_energies": {"favours_the_defect": "most", "chemical_potentials_from_elements_at_0_K_eV": {"Si": -0.58}, "in_equilibrium_with": ["the phases into which the crystal would decompose, in its place", "elemental Te", "solid CdTe from the Materials Project", "solid SiSe₂ (structure by analogy)", "solid Cd₄SiSe₆ from the Materials Project"]}, "opposite_growth": {"chemical_potentials_from_elements_at_0_K_eV": {"Si": 0.0}, "in_equilibrium_with": ["the phases into which the crystal would decompose, in its place", "elemental Si"], "adds_to_formation_energy_eV": 0.58}, "unpaired_electrons": {"+2": 0, "0": 0, "-1": 1, "-2": null}}, "ground_state": {"method": "r²SCAN+rVV10", "program": "our DFT code", "energy_above_hull_meV_per_atom": 60, "magnetic_order": "none"}, "notes_on_the_results": {"notes": ["Aligned by the mean electrostatic potential, HSE06's valence-band top lies 0.34 eV below r²SCAN+rVV10's, and its conduction-band bottom 0.20 eV above r²SCAN+rVV10's, whose gap is 0.79 eV with the supercell's settings. These values leave out spin–orbit coupling, which narrows the ground state's gap by 0.11 eV. Unless it is said below, a deep level stays put while those edges move, so its depth changes by that edge's shift.", "The level (+2/0) takes more than one electron at once, but the energy at a charge of +1 isn't settled, so a negative U isn't shown.", "At a charge of −2, its 2 nearest Se (at first 2.29 Å away) move by up to 0.4 Å inwards, and its 2 nearest Te (at first 2.53 Å away) move about 0.2 Å inwards. At a charge of −1, with one unpaired electron and 31% of the atoms' spin on one Te, its 2 nearest Se (at first 2.29 Å away) move by 0.1 to 0.5 Å inwards, and its 2 nearest Te (at first 2.53 Å away) move by up to 0.2 Å inwards. At a charge of 0, one Te atom nearby moves 2.3 Å, into the empty site, and then has 2 Se at 2.61 to 2.65 Å and 1 Te at 2.87 Å. At a charge of +2, one Te atom nearby moves 2.3 Å, into the empty site, and then has 2 Se at 2.56 Å and 1 Te at 2.79 Å.", "At a charge of −4 it or the atoms near it can rearrange, but the best such structure that was found seems to miss being stable by 0.45 eV (which isn't settled) where it comes nearest: its 2 nearest Se (at first 2.29 Å away) move about 0.1 Å inwards, and its 2 nearest Te (at first 2.53 Å away) move about 0.2 Å inwards.", "These energies put the crystal 60 meV per atom above its competing phases of other formulas, so it is taken as level with them, which narrows the chemical potentials' range or fixes them.", "The following capture's numbers are only for information, and aren't settled, since the energy of one of its two charges isn't. At a charge of −1 the defect can capture a hole from the valence-band top, which frees 0.81 eV. The atoms then rearrange, by 32.7 amu^½ Å in mass-weighted distance, and give 0.37 eV to phonons, so the emission peaks at 0.43 eV. Of that relaxation, 0.04 eV is the correction for the cell's size, mostly for the ions' polarisation beyond it. The motion and its forces are only those within the cell. An atom moves by 1.5 Å or more, so that distance is too long if a like site lies nearer. By the forces that set off that motion, the phonons' mean energy is 5 meV, and so the Huang–Rhys factor is 78. That makes the band 0.10 eV wide at half its height in the cold, and 0.33 eV at 300 K. The two states' parabolas cross 0.13 eV up, which is the classical barrier to capture without light. Any error in HSE06's gap passes into these energies. One pair of parabolas doesn't describe so long a move, so the phonons' energy, the Huang–Rhys factor and the barrier can't be trusted. In our tests in GaN, this method's emission peaks were 0.15 to 0.9 eV too low.", "At a charge of +1 and 0 at least one starting structure didn't settle, or rearranged the whole cell, and is left out. At a charge of −2 or above, the vacancy's holes can bond the anions around it in many ways. So further starting structures brought those anions together, or moved one towards the empty site. The most promising new structures, if any, were also relaxed in r²SCAN+rVV10, and count where it finds them clearly lower. A still lower one isn't ruled out. The spin isn't settled, since with two unpaired electrons the charge of −2 lies only about 0.03 eV higher than with none. Not every starting structure settled in the search for a distortion that traps a hole at a charge of −2, so a lower state at a charge of −1 may have been missed.", "This method gives each carrier all of its band edge's move from r²SCAN to HSE06, or none of it, though a carrier may really take a part. Carriers that several atoms near the defect share are given none, which may leave the calculated state too low at a charge of +1, 0, −1, −2 and −3. Carriers in a wide orbital are given all of it, which raises the calculated state by 0.3 eV at a charge of +1, and may be too much. So the energy at a charge of +1, −1 or −2 turns on that, and isn't settled. That leaves the list of stable charges and the levels (0/−1) and (−1/−2) unsettled.", "These numbers aren't settled, and are only for information. With the Fermi level at the valence-band top, the formation energy came out at 2.23 eV at a charge of +1, 2.88 eV at −1 and 3.94 eV at −2.", "No growth is in equilibrium with so unstable a crystal. Its own atoms' chemical potentials are on average 0.06 eV higher than those that are used, and one element's may be many times that, which would shift the formation energies, but not the levels.", "The size correction reaches 3.2 eV, so the energy at a charge of −3 and −4 is less sure. Each charge's spin was chosen at a k-point that splits degenerate levels, and in PBEsol unless another came close there, so a higher one may be the true one. At a charge of 0 and +2 it has in effect become Te on Si's site beside a vacancy of Te. No barrier to that change was calculated, so a plain vacancy may persist, with other levels. Only the nearest neighbours are listed, so longer bonds may be left out.", "Separate calculations, on this crystal or similar ones, suggest that, at a charge of −3 or −4, the vacancy may have a lower structure than this search found, in which an atom of another element has left its own site for the empty one. So the values that this is estimated to change most aren't given, and others may be off by some tenths of an eV. The other values and notes are for the structures that were found, which may persist behind a barrier that wasn't calculated."], "on_the_method": {"known_error": "This sort of defect wasn't checked systematically, but donors' levels deeper than 0.1 eV were 0.4 eV from measured ones on average, and anion vacancies' 0.6 eV; formation energies were 0.5 eV off for Schottky and Frenkel pairs, nearly all in halides, and a like calculation of neutral oxygen vacancies was 0.8 eV off."}}, "run_times": {"this_property": ["Our DFT code, r²SCAN single point, 2 runs (8 atoms): 10 s (48 k-points) and 22 s (200 k-points) on 4 vCPUs.", "Our DFT code, r²SCAN single point with band energies, 3 runs (8 atoms, 96 k-points): from 16 s (bands at 17 k-points) to 44 s (bands at 180 k-points) on 4 vCPUs, summing to 96 s.", "Our DFT code, HSE06 single point with band energies (8 atoms, 75 k-points, bands at 2 k-points): 2.4 min on 16 vCPUs (AMD EPYC).", "Our DFT code, HSE06 single point (8 atoms, 75 k-points): 1.8 min on 16 vCPUs (AMD EPYC).", "Our DFT code, r²SCAN single point with band energies (8 atoms, 100 k-points, bands at 4 k-points): 16 s on 4 vCPUs (AMD EPYC).", "Our DFT code, r²SCAN DFPT Γ-point phonons, permittivity and Born charges with their ground state (8 atoms, 96 k-points, 648-point k-mesh for the density and further k-points of its own for the field's response): 3.2 min on 16 vCPUs (AMD EPYC).", "pydefect, finite-size charge corrections, 52 runs: 2 to 4 s each on 4 vCPUs, summing to 2.1 min.", "Its runs, timed or not, include those on the perfect crystal, and any on an element, but not those behind its hull of competing phases."]}}